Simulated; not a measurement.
{"formula": "YRhTe", "space_group": "F-43m", "property": "spin–orbit splittings at the band edges", "method": {"name": "r²SCAN with spin–orbit coupling", "program": "dft", "known_error": "In our tests on 11 semiconductors with no atom heavier than tellurium, r²SCAN's split-off energies were typically 5% under the measured ones (in Carrier and Wei, arXiv:cond-mat/0403409), while its gaps are usually too narrow, and its spin splittings have had only one test against measurement (Sakano et al., arXiv:1205.3005)."}, "notes": ["The bands, and so the gap, were made self-consistent with spin–orbit coupling, with no atom moved."], "caution": "The crystal's structure or ground state is in some doubt; see the notes after the results.", "structure": {"cell": {"a": 6.501}, "sites": [["Y", "4a", 0, 0, 0], ["Rh", "4c", 0.25, 0.25, 0.25], ["Te", "4b", 0.5, 0.5, 0.5]], "relaxed_in": "r²SCAN", "starting_structure": "a calculated one from the Alexandria database"}, "values": {"r²SCAN_gap_without_the_coupling_eV": 0.61, "r²SCAN_gap_with_the_coupling_eV": 0.54, "valence_top_at": "Γ", "conduction_bottom_at": "Γ", "valence_split_off_energy_eV": 0.26, "valence_spin_splitting_meV": 0, "conduction_spin_splitting_meV": 0, "conduction_spin_splitting_coefficient_α_eV_Å": "under 0.05"}, "ground_state": {"method": "r²SCAN", "program": "dft", "energy_above_hull_meV_per_atom": 0, "magnetic_order": "none"}, "notes_on_the_results": {"notes": ["Without the coupling, the valence edge at Γ is a threefold level. With it, the edge there is fourfold, counting spins, and a twofold level lies 256 meV lower, which is the split-off energy.", "Without the coupling, the conduction edge isn't a threefold level that lies clear of the other bands, so it gets no split-off energy.", "Spins at the valence edge: the band's two branches lie within 1 meV of each other. At Γ the level is fourfold, or nearly, so no one linear coefficient describes it. In the directions that were tried, a step of 0.004 Å⁻¹ parts the two levels nearest the gap as an α of up to 0.10 eV Å would, which doesn't count.", "Spins at the conduction edge: the band's two branches lie within 1 meV of each other. Near Γ they have no splitting that is linear in k, or one with a coefficient under 0.05 eV Å.", "The remaining notes are on the crystal's structure and ground state.", "Without spin–orbit coupling, a narrow gap in r²SCAN of a compound of Sb, Te, Hg or Tl can be too wide as well as too narrow."]}, "run_times": {"this_property": ["r²SCAN+SOC single point with band energies (3 atoms, 6×6×6 k-mesh, with a search for the band edges over many further k-points): 12 s on 4 vCPUs (AMD EPYC)."]}}